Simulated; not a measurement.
{"formula": "BaBr4", "space_group": "P-1", "property": "Bader charges", "method": {"name": "r²SCAN+rVV10, with Bader's analysis of the density", "program": "our DFT code", "known_error": "In our tests on over 100 crystals, our DFT code's and VASP's mean charges of an element differed by 0.01 e in the median, and by about 0.3 e at most, in perchlorates, where our DFT code's match a calculation with all the electrons."}, "notes": ["Sites are numbered by element in the order of the structure's list, and are given only where an element's atoms differ by 0.05 e or more.", "A Bader charge is not an oxidation state: in a salt it's usually smaller, and in an alloy it also counts how the atoms share the space.", "Our own script averages the atoms' charges, and gives any maximum of the density on a bond between two like atoms of a non-metal or metalloid to those atoms.", "The remaining notes are on the crystal's structure and ground state.", "The gap of a halide in r²SCAN+rVV10 is typically 25 to 35% too narrow, by our tests."], "structure": {"cell": {"a": 5.299, "b": 8.267, "c": 8.009, "alpha": 109.97, "beta": 90.38, "gamma": 94.83}, "sites": [["Ba", "2i", 0.2281, 0.3774, 0.1978], ["Br", "2i", 0.0801, 0.0106, 0.7737], ["Br", "2i", 0.2444, 0.3786, 0.6032], ["Br", "2i", 0.2857, 0.7075, 0.0563], ["Br", "2i", 0.3994, 0.8382, 0.6073]], "relaxed_in": "r²SCAN+rVV10", "starting_structure": "a calculated one from the Alexandria database"}, "values": {"mean_charges_e": {"Ba": 1.58, "Br": -0.39}, "charges_of_unlike_sites_e": {"Br1": -0.17, "Br2": -0.62, "Br3": -0.7, "Br4": -0.08}, "mean_basin_volumes_Å3": {"Ba": 27.2, "Br": 34.1}}, "ground_state": {"method": "r²SCAN+rVV10", "program": "our DFT code", "energy_above_hull_meV_per_atom": 25, "magnetic_order": "none"}, "run_times": {"this_property": ["Our DFT code, r²SCAN+rVV10 single point with Bader charges (10 atoms, 128 k-points): 20 s on 16 vCPUs (Intel Xeon)."]}}